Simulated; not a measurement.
{"step": "Hf–O + H₂ → Hf–H + H–O", "site": "one of the stack's own Hf–O bonds", "place": "1.6 Å into the amorphous HfO₂ from interface 2, amorphous InGa₃Zn₂O₈ over amorphous HfO₂", "stack": "amorphous HfO₂ on amorphous InGa₃Zn₂O₈", "series": ["the reactions of one bond (at Hf151–O207, one of the stack's own Hf–O bonds) in a stack of amorphous HfO₂ on amorphous InGa₃Zn₂O₈, by the reagent", "the step X–Y + H₂ → X–H + H–Y (X and Y are the bond's own atoms), at the bonds of one interface in a stack of amorphous HfO₂ on amorphous InGa₃Zn₂O₈, at interface 2, amorphous InGa₃Zn₂O₈ over amorphous HfO₂"], "model": "The clean cell has 260 atoms and is 11.0 × 11.0 Å in the plane. It repeats 14 Å of amorphous InGa₃Zn₂O₈ and 12 Å of amorphous HfO₂, with no vacuum. The periodic stack has 14 Å of amorphous InGa₃Zn₂O₈ and 12 Å of amorphous HfO₂, with two abrupt interfaces and no hydrogen. Both glasses were melted and quenched together, with walls to keep their cations from mixing, on the learned potential NEP89, and then annealed on the learned potential PET-MAD, while a restraint kept the layers from polarising along the normal. This one was chosen from 8 that r²SCAN relaxed, by their energies, gaps, built-in fields and odd coordinations. It was quenched as InGaZnO₄, and Ga then replaced half of the In, evenly in depth and on the sites with fewer neighbours. r²SCAN aged it by keeping whichever of 601 local disturbances lowered it, and relaxed its atoms and its period at a fixed area. The glass rearranged on that replacement, with atoms moving by up to 2.3 Å, so a site may have other neighbours than in the InGaZnO₄ stack. It is one model of many possible local structures.", "method": "Plane-wave PAW DFT in our DFT code, with waves that fade out about a cutoff of 510 eV and end at 561, the one k-point (¼, ¼, ¼) and 0.01 eV of Gaussian smearing. A model of springs sketched routes for this step, with its possible partners and the sides from which they meet. A learned potential followed those, and proposed 4 routes. The meta-GGA r²SCAN took a single point at each one's top, and relaxed the ends of each, with all atoms free in a fixed lattice. It ran a climbing-image nudged elastic band of five inner images on 1 of them. The screened hybrid HSE06 then relaxed that route's ends and band again. The values in the double range-separated hybrid HISS are single points on HSE06's structures. The values in r²SCAN+rVV10 and the GGA RPBE are single points on r²SCAN's structures. The periodic images of each stage's fitted dipole are removed by this study's own model of layered dielectrics. Every functional's start, top and end were solved with a search for lower electronic states. This is one step at one site of one model, and another mechanism can be lower. The energies have no vibrations, tunnelling or temperature.", "known_errors": "Against 10 measured activation energies of H₂'s reaction with dangling bonds and of the H's loss, with zero-point terms, HSE06 was 0.35 eV off on average (16% of their size). That missed our marks, but beat predicting no change between like cases. The others' mean misses were: HISS 0.36 eV (17%), r²SCAN 0.39 eV (18%). At the Si and Ge of a channel, its barriers counted from H₂ in the gas were on average 0.33 eV too low (21%), and its energies to free an H atom 0.48 eV too high (18%). Some of the measured barriers count from H₂ dissolved in the oxide, which could move that first error by 0.1 eV (6%) either way. Those are all in Si, SiGe, SiC or SiO₂, and no other material's, passivant's or step's energy was checked. In 162 cases drawn at random, a wider search from another seed found a top over 0.1 eV lower in r²SCAN for 11, by up to 1.05 eV (65% of its barrier). In 124 cases, VASP's r²SCAN barrier on the same structures differed by 0.01 eV on average (0.9%).", "conventions": "The reaction energy is the end's less the start's. Each is this route's own local minimum, with the reactants or the products side by side, and their lowest form can lie well under it. Atoms keep their numbers in the clean stack, but for added ones and the site's own H, which follow those, and z runs across the layers. Each near atom is given in one periodic image, so a bond may cross the cell's edge. An IAO charge is an atom's charge in our DFT code's intrinsic atomic orbitals.", "bonds_in_HSE06": {"broken": ["H261–H262"], "formed": ["Hf154–H261", "O207–H262"]}, "barrier_eV": {"HSE06": 0.85, "HISS": 0.93, "r²SCAN": 0.89, "r²SCAN+rVV10": 0.89, "RPBE": 0.87}, "reverse_barrier_eV": {"HSE06": 0.35, "HISS": 0.4, "r²SCAN": 0.31, "r²SCAN+rVV10": 0.3, "RPBE": 0.29}, "reaction_energy_eV": {"HSE06": 0.5, "HISS": 0.53, "r²SCAN": 0.59, "r²SCAN+rVV10": 0.58, "RPBE": 0.58}, "eV over the neutral site alone and H₂ in the gas": {"start": {"HSE06": 0.74, "HISS": 0.67, "r²SCAN": 0.65, "r²SCAN+rVV10": 0.51, "RPBE": 1.14}, "top": {"HSE06": 1.59, "HISS": 1.6, "r²SCAN": 1.54, "r²SCAN+rVV10": 1.4, "RPBE": 2.01}, "end": {"HSE06": 1.24, "HISS": 1.2, "r²SCAN": 1.23, "r²SCAN+rVV10": 1.1, "RPBE": 1.72}}, "agreement_of_the_functionals": {"spread_of_the_barrier": "0.08 eV, or 9% of HSE06's barrier", "all_give_the_reaction_energy_one_sign": true}, "paths": {"HSE06": {"distance_along_it_angstrom": [0.0, 0.49, 1.26, 1.84, 2.23, 2.65, 2.98], "uncorrected_energy_eV": [0.0, 0.08, 0.37, 0.85, 0.75, 0.56, 0.52], "lengths_angstrom": {"Hf151–O207": [2.65, 2.8, 2.95, 2.85, 2.82, 2.79, 2.81], "Hf151–H261": [2.33, 2.27, 2.13, 1.95, 1.94, 1.96, 1.96], "Hf154–H261": [2.82, 2.77, 2.76, 2.66, 2.33, 2.09, 2.03], "O207–H262": [2.39, 2.12, 1.64, 1.07, 0.99, 0.97, 0.98], "H261–H262": [0.75, 0.75, 0.77, 1.22, 1.63, 2.04, 2.24]}}, "r²SCAN": {"distance_along_it_angstrom": [0.0, 0.5, 0.94, 1.39, 1.88, 2.43, 2.89], "uncorrected_energy_eV": [0.0, 0.08, 0.23, 0.47, 0.9, 0.71, 0.6], "lengths_angstrom": {"Hf151–O207": [2.62, 2.77, 2.85, 2.89, 2.8, 2.76, 2.76], "Hf151–H261": [2.35, 2.28, 2.21, 2.08, 1.95, 1.96, 1.96], "Hf154–H261": [2.79, 2.75, 2.68, 2.72, 2.54, 2.14, 2.03], "O207–H262": [2.38, 2.1, 1.82, 1.54, 1.07, 0.98, 0.98], "H261–H262": [0.75, 0.75, 0.75, 0.79, 1.27, 1.86, 2.22]}}}, "hydrogen's_vibrations_in_r²SCAN": {"moving_atoms_with_all_others_held": ["H261", "H262"], "harmonic_modes_per_cm": {"start": [464, 529, 666, 774, 905, 4227], "top": [115, 952, 1124, 1279, 1540, 1996], "end": [758, 957, 1000, 1190, 1459, 3399], "H₂ in the gas": [4437]}, "note": "The top's unstable mode needs atoms that are held here, so it isn't among these, and the top's zero-point term keeps a mode too many.", "zero_point_energy_to_add_eV": {"barrier": {"H": -0.035, "D": -0.025}, "top_over_H₂_in_the_gas": {"H": 0.16, "D": 0.11}, "reverse_barrier": {"H": -0.109, "D": -0.077}, "reaction_energy": {"H": 0.074, "D": 0.053}}}, "rates": {"about": "Estimates as (kT/h) exp(−barrier/kT), with any zero-point term above, and with no entropy or tunnelling. They are for atoms that already lie as at that end, so the supply of a reactant isn't in them. A barrier under 0.15 eV has none, nor has a path with no top between its ends, or an end that is held or that lies over a dip. The isotope ratio is from the harmonic partition functions of the modes above. An error of 0.1 eV is a factor of 18 at 125 °C, and of 6 at 400 °C.", "forward at 125 °C": {"log10_per_second": {"HSE06": 2.6, "HISS": 1.6, "r²SCAN": 2.1, "r²SCAN+rVV10": 2.1, "RPBE": 2.3}, "spread_in_decades": 1.0, "rate_over_that_with_D_for_every_moving_H": 1.5}, "forward at 400 °C": {"log10_per_second": {"HSE06": 7.0, "HISS": 6.4, "r²SCAN": 6.7, "r²SCAN+rVV10": 6.7, "RPBE": 6.9}, "spread_in_decades": 0.6, "rate_over_that_with_D_for_every_moving_H": 1.4}, "reverse at 125 °C": {"log10_per_second": {"HSE06": 9.9, "HISS": 9.2, "r²SCAN": 10.4, "r²SCAN+rVV10": 10.5, "RPBE": 10.6}, "spread_in_decades": 1.4, "rate_over_that_with_D_for_every_moving_H": 2.1}, "reverse at 400 °C": {"log10_per_second": {"HSE06": 11.3, "HISS": 11.0, "r²SCAN": 11.6, "r²SCAN+rVV10": 11.7, "RPBE": 11.8}, "spread_in_decades": 0.8, "rate_over_that_with_D_for_every_moving_H": 1.5}}, "electrons_in_HSE06": {"gap of amorphous InGa₃Zn₂O₈, eV": 2.86, "start": {"iao_charges": {"H261": 0.04, "H262": 0.03, "Hf151": 1.53, "O207": -0.83}}, "top": {"iao_charges": {"H261": -0.28, "H262": 0.31, "Hf151": 1.41, "O207": -0.75}, "localised orbitals over the valence edge of amorphous InGa₃Zn₂O₈": [{"eV": 0.74, "spin": "both", "filling": 1.0, "largest_shares": {"H261": 0.4, "O205": 0.11, "O100": 0.09, "O207": 0.07}}]}, "end": {"iao_charges": {"H261": -0.28, "H262": 0.39, "Hf151": 1.44, "O207": -0.75}, "localised orbitals over the valence edge of amorphous InGa₃Zn₂O₈": [{"eV": 0.65, "spin": "both", "filling": 1.0, "largest_shares": {"H261": 0.43, "O205": 0.13}}]}}, "ends_in_HSE06": {"start": [{"atom": "H261", "bonds_angstrom": {"H262": 0.753, "Hf151": 2.333}, "bond_angles_degrees": [81.7]}, {"atom": "H262", "bonds_angstrom": {"H261": 0.753}}, {"atom": "Hf151", "bonds_angstrom": {"O200": 1.969, "O100": 2.022, "O111": 2.097, "O106": 2.11, "O192": 2.153, "H261": 2.333, "O207": 2.648}}, {"atom": "O207", "bonds_angstrom": {"Ga31": 1.812, "Hf149": 2.112, "Hf151": 2.648}, "bond_angles_degrees": [108.3, 112.4, 137.2]}], "end": [{"atom": "H261", "bonds_angstrom": {"Hf151": 1.96, "Hf154": 2.03}, "bond_angles_degrees": [114.3]}, {"atom": "H262", "bonds_angstrom": {"O207": 0.976}}, {"atom": "Hf151", "bonds_angstrom": {"H261": 1.96, "O200": 1.961, "O100": 2.015, "O106": 2.152, "O111": 2.156, "O192": 2.175}}, {"atom": "O207", "bonds_angstrom": {"H262": 0.976, "Ga31": 1.878, "Hf149": 2.324}, "bond_angles_degrees": [101.7, 105.1, 113.1]}]}, "near_atoms_in_HSE06_angstrom": {"start": {"H262": [-0.05, -0.01, -1.35], "O207": [0.15, 0.36, 1.01], "H261": [-0.24, 0.69, -1.55], "Hf151": [-2.15, 0.17, -0.3], "O111": [-1.4, -1.77, -0.06], "Hf149": [2.15, 0.88, 0.56], "O244": [2.45, -1.07, 0.01], "Ga31": [0.01, -0.6, 2.54], "O100": [-1.52, 2.06, -0.7], "O205": [0.58, -1.73, -1.94], "O108": [1.35, 2.71, 0.0], "O183": [2.45, 0.96, -1.48], "Hf150": [-0.53, 3.2, 0.69], "Hf157": [-0.16, -3.3, -0.95], "Hf175": [2.59, -0.97, -2.14], "O200": [-2.56, -0.54, -2.09], "O61": [-1.16, 2.38, 2.38], "O192": [-3.19, -0.57, 1.43], "O62": [1.64, -1.53, 2.86], "Hf154": [-0.84, -1.26, -3.5], "O238": [2.51, 1.0, 2.63], "O226": [0.52, 2.59, -2.83], "O75": [-0.74, 0.41, 3.93], "O241": [-1.03, 0.74, -3.88], "O217": [1.46, -0.57, -3.91], "Hf158": [-1.26, 3.36, -2.45], "O106": [-4.16, 0.76, -0.55]}, "top, those over 0.1 Å from the start": {"H262": [0.0, 0.0, 0.0], "O207": [0.25, 0.28, 1.01], "H261": [-0.41, 0.09, -1.15], "Hf151": [-2.21, 0.16, -0.41], "Hf149": [2.33, 0.93, 0.55], "O200": [-2.67, -0.58, -2.16], "O106": [-4.26, 0.78, -0.61]}, "end, those over 0.1 Å from the start": {"H262": [0.13, -0.63, 0.36], "O207": [0.21, 0.1, 1.0], "H261": [-0.62, 0.01, -1.65], "Hf151": [-2.18, 0.15, -0.48], "Hf149": [2.34, 0.9, 0.56], "Ga31": [0.05, -0.7, 2.69], "O205": [0.67, -1.85, -1.93], "O108": [1.37, 2.63, 0.07], "O200": [-2.76, -0.68, -2.16], "O61": [-1.02, 2.33, 2.33], "O192": [-3.18, -0.59, 1.3], "Hf154": [-0.9, -1.15, -3.3], "O241": [-1.12, 0.81, -3.9], "O217": [1.4, -0.5, -3.86], "O106": [-4.24, 0.77, -0.63]}}, "run_times": ["r²SCAN relaxation in our DFT code (260 atoms): 227 s on 16 vCPUs (AMD EPYC).", "r²SCAN single point with a search for lower states in our DFT code, 4 runs (260 to 262 atoms): 190 to 250 s each on 32 vCPUs (AMD EPYC, Intel Xeon).", "sketches of the reaction's routes from a model of springs: 5 s on 2 vCPUs (AMD EPYC).", "searches for saddles and their ends with a learned potential, and not DFT (262 atoms): 31 s on one shared H100.", "r²SCAN single point in our DFT code, 4 runs (262 atoms): 72 to 138 s each on 16 vCPUs (AMD EPYC, Intel Xeon).", "r²SCAN relaxation of a reaction's end in our DFT code, 8 runs (262 atoms): 210 to 536 s each on 16 vCPUs (AMD EPYC, Intel Xeon).", "r²SCAN elastic band in our DFT code (262 atoms): 1,197 s on 32 vCPUs (AMD EPYC).", "HSE06 relaxation in our DFT code (260 atoms): 405 s on 32 vCPUs (AMD EPYC).", "HSE06 single point with a search for lower states in our DFT code (260 atoms): 1,134 s on 32 vCPUs (AMD EPYC).", "HSE06 relaxation of a reaction's end in our DFT code, 2 runs (262 atoms): 20 to 29 s each on one H200.", "HSE06 elastic band in our DFT code (262 atoms): 139 s on one H200.", "HSE06 single point with a search for lower states in our DFT code, 3 runs (262 atoms): 61 to 67 s each on one H200.", "HISS single point with a search for lower states in our DFT code, 3 runs (262 atoms): 78 to 123 s each on one H200.", "HISS single point with a search for lower states in our DFT code (260 atoms): 1,857 s on 32 vCPUs (Intel Xeon).", "RPBE single point with a search for lower states in our DFT code, 4 runs (260 to 262 atoms): 111 to 244 s each on 32 vCPUs (AMD EPYC, Intel Xeon).", "r²SCAN+rVV10 single point with a search for lower states in our DFT code, 4 runs (260 to 262 atoms): 126 to 167 s each on 32 vCPUs (AMD EPYC, Intel Xeon).", "r²SCAN displacements of hydrogen in our DFT code, 3 runs (262 atoms): 488 to 1,462 s each on 16 vCPUs (AMD EPYC, Intel Xeon)."]}